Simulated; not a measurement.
{"formula": "Ti2CuH2", "space_group": "I4/mmm", "property": "magnetic moments under pressure", "method": {"name": "r²SCAN, from cells of slightly less and more volume with the shape and atoms relaxed, at 0 K", "program": "dft", "known_error": "In our tests of r²SCAN on three strongly magnetic metals, the net moment's fall with pressure was within 12% of the measured one in two of them, but three times too small in YFe₂, and in 29 crystals whose d ln m/d ln V was 1 or more, another meta-GGA found no magnetic order in half, and typically differed by a factor of two in the rest."}, "caution": "The crystal's structure or ground state is in some doubt; see the notes after the results.", "structure": {"cell": {"a": 3.115, "c": 10.305}, "sites": [["Ti", "4e", 0, 0, 0.3556], ["Cu", "2a", 0, 0, 0], ["H", "4d", 0, 0.5, 0.25]], "relaxed_in": "r²SCAN", "starting_structure": "a calculated one from the Open Quantum Materials Database"}, "values": {"log_moment_slope_with_log_volume": 4.78, "hydrostatic_bulk_modulus_GPa": 144}, "ground_state": {"method": "r²SCAN", "program": "dft", "energy_above_hull_meV_per_atom": 53, "magnetic_order": "antiferromagnetic"}, "notes_on_the_results": {"notes": ["With 2% less and more volume (steps of 0.02 in ln V), and the shape and atoms relaxed, in the same magnetic order, the pressure changes by +2.99 and −2.75 GPa, which is a bulk modulus of 144 GPa. Each 1% of volume changes a by 0.24% and c by 0.53%.", "The integral of the spin density's size, which is 0.14 μB per atom, changes by −9.52% when squeezed and by +9.60% when stretched, so d ln m/d ln V is 4.78.", "The remaining notes are on the crystal's structure and ground state.", "Only some starts reach its moments, and DFT often gives such a metal moments that the real one lacks, so this one's may not be real."]}, "run_times": {"this_property": ["r²SCAN relaxation in a fixed cell, 7 runs (10 atoms, 864 k-points, spin-polarised): from 14 s (2 steps) to 20 s (3 steps) on 16 vCPUs (AMD EPYC), summing to 1.9 min."]}}